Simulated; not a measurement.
{"title": "A matched pair for the selective deposition of Ru: Ru(EtCp)₂, with EtOH as the inhibitor, on Ru(0001) and on SiOCH", "precursor": "Ru(EtCp)₂ [bis(ethylcyclopentadienyl)ruthenium]", "inhibitor": "EtOH [ethanol]", "co-reactant": "H₂ [hydrogen]", "series": ["Selective deposition: Ru(EtCp)₂ [bis(ethylcyclopentadienyl)ruthenium], after EtOH [ethanol], on two surfaces. The first is each member in turn, and the second is methylated amorphous SiO₂ (a model of SiOCH), with 2.8 Si–CH₃ and 1.4 OH per nm²", "Selective deposition: each precursor, after EtOH [ethanol], on two surfaces. The first is bare Ru(0001), and the second is methylated amorphous SiO₂ (a model of SiOCH), with 2.8 Si–CH₃ and 1.4 OH per nm²", "Selective deposition: Ru(EtCp)₂ [bis(ethylcyclopentadienyl)ruthenium], after each inhibitor, on two surfaces. The first is bare Ru(0001), and the second is methylated amorphous SiO₂ (a model of SiOCH), with 2.8 Si–CH₃ and 1.4 OH per nm²", "Selective deposition: Ru(EtCp)₂ [bis(ethylcyclopentadienyl)ruthenium], after EtOH [ethanol], on two surfaces. The first is bare Ru(0001), and the second is each member in turn"], "method": "Plane-wave PAW DFT, on periodic slabs. Learned potentials quenched any glass and proposed the poses and paths, and r²SCAN+rVV10 refined the lowest, so it gives the structures, bond lengths and charges. The other functionals' energies are single points on those structures, with hybrids only where the slab has a gap. A lower pose or path may exist, and only a few sorts of first reaction were searched. On a layer those were up to three sorts at what is left of the surface, and one attack on the inhibitor.", "known_errors": "Such calculations failed our test of whether they predict a measured selectivity. A kinetic rule, which we fixed beforehand, turned their energies into a call of growth on one surface, on the other, or with no selectivity. It was right for 22 of 50 published cases (44%), where always saying “no selectivity” is right for 25. Of the 25 selective cases it got 6 and had 3 backwards, and it called 9 of the other 25 selective. Where all the functionals agreed it was right for 19 of 38. On 24 further cases it got 11, as does that same guess. This tests the slabs, the energies and that rule together, and says nothing of any one energy's accuracy. The simpler comparisons of rates that are given here weren't tested themselves, and neither they nor the methods' agreement should be read as a forecast of whether or where a film grows. Each surface is one small, ideal patch, which is taken to stay as it is. A rate is that of the most reactive site that was found, however scarce, so a face with few such sites can seem as reactive as one with many. Steps, grain boundaries, dirt, later reactions, the precursor's decomposition in the gas and the growth of nuclei are left out, so a ratio of first steps' rates isn't a film's selectivity. This method's transition states missed our check against measurements: r²SCAN+rVV10 put 18 of 19, mostly of small molecules on silicon and metals, lower against the gas than experiments do, and was off by 0.38 eV on average (76% of their mean size, or 3.7 decades in a rate at 250 °C), and rev-vdW-DF2 by 0.30 eV (59%). A second check judged r²SCAN+rVV10's mean errors by pass marks that we fixed beforehand. Its measurements are mostly of small molecules, and its desorptions mostly of weakly bound ones, near 200 K. The 55 free-energy barriers to desorption from metals were 22% off, mostly too high, which passes, but is no better than guessing one value for all (rev-vdW-DF2 was 30% off, mostly too low, and misses). Without Au and Ag r²SCAN+rVV10's error is 32%, which would miss. The 31 on bare oxides and graphite were 18% off, which passes (rev-vdW-DF2 was 29% off, and misses). The 20 prefactors of desorption were 1.5 decades off, mostly too high, which only just passes, but is no better than guessing one value for all. The 16 free-energy barriers to a first reaction on metals were 26% off, mostly too low, which misses (rev-vdW-DF2 was 26% off, mostly too low, and misses). The 14 free-energy barriers to a layer's decomposition on metals were 51% off, mostly too high, which misses, and is no better than guessing one value for all (rev-vdW-DF2 was 50% off, and misses). The worst was four times too high, in a perfect layer that left its fragments no free site, and 3 more layers gave no value. The 10 chances that a precursor reacts at a collision were 4.2 decades off, too high in 8, which misses, and is no better than guessing one value for all (rev-vdW-DF2 was 4.0 decades off, too high in 8, and misses). About half of those references are our estimates from the dose that saturates a face, whereas the calculation is for its best site. The 12 chances that H₂ or CH₄ reacts at a collision with a metal were 1.6 decades off, too high in 12, which passes (rev-vdW-DF2 was 1.0 decades off, too high in 10, and passes). The 43 full layers' densities were 27% off, which misses. On metals the outcome was right for 42 of 43 molecules that react on heating, and 18 of 27 that leave whole, which misses. Another 5 of its slowest cases hadn't ended. No rate was checked for a precursor of Mo, Ru or Hf, on a native oxide, or for any precursor on a layer. The SiOCH slab may not be in its lowest form. ", "definitions": "Energies are electronic ones, in eV, with no zero-point term. A binding energy, a top and a reaction energy count from the surface and the molecule apart, and are negative where they lie lower. A reaction's top is its highest saddle, or what stands in for one, and its products may lie higher still. Its barrier is that top above the whole molecule's bound state, as it's given. No barrier was searched between that state and the gas or a path's start, so the desorption barrier is taken as the binding's size. A reaction's values are those of the site where its path was followed, and its product may lie lower at another. A table of the fastest reaction's rates takes each method's own fastest at each temperature. But on a layer each reaction's way in from the gas was followed too, and gives the top where it's the harder step. A layer's loss counts from the intact layer, with any co-reactant apart. It's that of one of the better-held molecules, so a weaker one may go sooner, and the last ones later. A method that has no value for it is given r²SCAN+rVV10's in the fates. Those and the uptakes are a freshly dosed layer's, before any co-reactant. A star marks what is bound to the surface, and ·H a molecule or ligand that has taken up a hydrogen.", "rates": {"about": "Rates are by transition-state theory, from each named method's energies on r²SCAN+rVV10's structures, with a value for each temperature. The spread is the range of the methods' logarithms. rev-vdW-DF2 and optB88-vdW are close kin, so their agreement shows little. Gases are ideal, with their translation, rigid rotation, symmetry number and spin. Calculated vibrations are r²SCAN+rVV10's harmonic ones, of the whole molecule and of the surface's light atoms that it engages. A small imaginary one counts as real, and any under 50 cm⁻¹ is raised to that. Estimated vibrations come from a rule of ours, which turns a gas's rigid motions into soft vibrations and is fitted to calculated ones, so their prefactors are only typical ones. On 919 calculated states, most of them outside that fit, it misses the free energy's thermal part by 12% on average (about 13-fold in a rate at 280 °C), and by far more with bulky ligands, so it's shifted to match a like calculated state where there is one. For a bulky precursor that is bonded or reacting on an insulator's layer, that shift instead comes from fits of ours to how tightly its structure is held, made on about 4,000 calculated states. With each face left out in turn, they miss those states' thermal part by 5% on average (about threefold in a rate at 250 °C). They're less sure in the most crowded states, and at a top that is no saddle. On a conductor's layer the same fits are used, and are less sure, since they were made on insulators. They're corrected there by half of their mean miss on the clean face, for that precursor or else for others. Every site is taken to cover 0.2 nm², to match the calculated one, to ignore its neighbours and to trap each molecule that strikes it while it's empty. Desorption follows from that by detailed balance. “At once” marks a constant over kT/h, about 10¹³ s⁻¹, where this theory fails and no spread is given. A reaction's rate is how fast an unreacted site is converted for good, if that were its only reaction. A product can fall back until its by-product leaves, or until a further step uses it up, which is assumed to take a second. Only the time that a site spends unreacted is counted, so a rate can exceed that step's. A layer's group that leaves as a molecule counts as lost only once it's in the gas. An H atom that splits off an arriving molecule on a metal is assumed not to return. The rate includes the wait for a molecule, so it can't exceed the collisions, and methods that all reach that limit may still differ on the barrier. Tunnelling, other conformers and a weakly bound molecule's free gliding are left out, so the spread isn't the whole error. These are single steps on an ideal face, and not rates of growth.", "celsius": [150, 250, 350], "pressures_Pa": {"precursor": 10, "inhibitor": 100, "co-reactant": 100}}, "surfaces": {"Ru(0001)": {"is": "bare Ru(0001)", "work_function_eV": {"r²SCAN+rVV10": 5.15}}, "SiOCH": {"is": "methylated amorphous SiO₂ (a model of SiOCH), with 2.8 Si–CH₃ and 1.4 OH per nm²", "note": "This is one patch of 1.5 nm² of one glass, whose sites differ from each other and from other patches'. It has strained small rings, and hollows about 5 Å deep. Its methyls are all on top, where a real low-k film also has them inside, and often pores.", "slab's_band_edges_from_the_vacuum_eV": {"r²SCAN+rVV10": {"highest_filled": -7.73, "lowest_empty": -1.43}, "HSE06-D3(BJ)": {"highest_filled": -8.57, "lowest_empty": -1.24}}}}, "precursor_on_the_clean_surfaces": {"Ru(0001)": {"cell": "1.01 nm², 64 atoms before the gas, 3×3 k-points and 510 eV", "doubts": ["Some of these results are doubtful; see the notes after them."], "whole_molecule": {"held_by": "3 bonds between its Ru and the face's Ru and 5 bonds between its C and the face's Ru", "shortest_distances_Å": {"its Ru to the face's Ru": 2.56, "its C to the face's Ru": 2.14}, "its_most_stretched_bond": "Ru–C, by 114%", "bader_charge_of_the_bound_molecule_e": -0.38, "binding_energy_eV": {"r²SCAN+rVV10": -3.15, "rev-vdW-DF2": -2.7, "optB88-vdW": -2.62, "spread": "0.53 eV (17%)"}, "vibrations": "calculated", "desorption": {"log10_prefactor_per_second_at_250_C": 18.1, "log10_rate_constant_per_second": {"r²SCAN+rVV10": [-20.3, -13.0, -8.0], "rev-vdW-DF2": [-15.0, -8.6, -4.3], "optB88-vdW": [-14.0, -7.9, -3.7], "spread": [6.3, 5.1, 4.3]}}}, "fastest_reaction_by_r²SCAN+rVV10_at_250_C": {"equation": "Ru(EtCp)₂ → C₁₄H₁₇Ru* + H*, by C–H scission", "doubts": ["Its top is the highest structure on the lowest way through all that DFT's search calculated, and may be no true saddle.", "Some of these results are doubtful; see the notes after them."], "sort": "scission of one of its C–H bonds", "lengths_at_its_top_Å": {"C–H, parting": 1.44}, "bader_charge_of_the_gas's_atoms_at_its_end_e": -0.59, "barrier_eV": {"r²SCAN+rVV10": 0.21, "rev-vdW-DF2": 0.18, "optB88-vdW": 0.22, "spread": "0.04 eV (19%)"}, "reaction_energy_eV": {"r²SCAN+rVV10": -3.94, "rev-vdW-DF2": -3.44, "optB88-vdW": -3.31, "spread": "0.63 eV (16%)"}, "vibrations": "calculated", "log10_prefactor_per_second_at_250_C": 13.0, "notes_on_the_results": {"doubts": ["An approximate top stands in for its transition state, so its rate is rough.", "On its path the molecule comes near its periodic image, so the values include that contact."]}}, "log10_rate_of_the_fastest_reaction_per_site_per_second": {"r²SCAN+rVV10": [4.2, 4.1, 4.1], "rev-vdW-DF2": [4.2, 4.1, 4.1], "optB88-vdW": [4.2, 4.1, 4.1], "spread": [0.0, 0.0, 0.0]}, "other_reactions": [{"equation": "Ru(EtCp)₂ → Ru(EtCp)* + EtCp*", "no_result": "DFT followed it, but its top, its product or its rate was unsound, so its values are left out. As calculated it wasn't clearly faster than those that are given, though it might be."}], "notes_on_the_results": {"doubts": ["The bound molecule comes within 2.3 Å of its periodic image, so its energy includes that contact.", "The bound molecule has a bond far longer than in the gas (Ru–C, by 114%), so it's only loosely called whole. Its binding, and the barriers that count from it, are those of a molecule that has already opened or partly come apart."]}}, "SiOCH": {"cell": "1.45 nm², 109 atoms before the gas, 1×1 k-points and 540 eV", "whole_molecule": {"held_by": "no bond or hydrogen bond, going by distances", "shortest_distances_Å": {"its C to the face's H": 2.1}, "bader_charge_of_the_bound_molecule_e": 0.03, "binding_energy_eV": {"r²SCAN+rVV10": -0.84, "rev-vdW-DF2": -0.77, "optB88-vdW": -1.1, "HSE06-D3(BJ)": -0.97, "ωB97M-V": -0.9, "spread": "0.33 eV (39%)"}, "vibrations": "calculated", "desorption": {"log10_prefactor_per_second_at_250_C": 17.3, "log10_rate_constant_per_second": {"r²SCAN+rVV10": [8.6, 10.3, 11.4], "rev-vdW-DF2": [9.3, 10.9, 11.9], "optB88-vdW": [5.5, 7.8, 9.3], "HSE06-D3(BJ)": [7.0, 9.0, 10.3], "ωB97M-V": [7.8, 9.6, 10.8], "spread": [3.8, 3.1, 2.6]}}}, "fastest_reaction_by_r²SCAN+rVV10_at_250_C": {"equation": "O–H* + Ru(EtCp)₂ → O–Ru(EtCp)* + EtCpH", "doubts": ["Some of these results are doubtful; see the notes after them."], "sort": "exchange of its EtCp with the face's O–H", "lengths_at_its_top_Å": {"O–H, parting": 1.24, "H–C, forming": 1.35, "Ru–O, forming": 2.17}, "barrier_eV": {"r²SCAN+rVV10": 2.02, "rev-vdW-DF2": 1.98, "optB88-vdW": 1.91, "HSE06-D3(BJ)": 2.21, "ωB97M-V": 2.35, "spread": "0.44 eV (22%)"}, "reaction_energy_with_the_by_product_in_the_gas_eV": {"r²SCAN+rVV10": 1.98, "rev-vdW-DF2": 1.89, "optB88-vdW": 1.57, "HSE06-D3(BJ)": 1.96, "ωB97M-V": 2.02, "spread": "0.45 eV (23%)"}, "desorption_barrier_of_the_by_product_eV": {"r²SCAN+rVV10": 1.73, "rev-vdW-DF2": 1.62, "optB88-vdW": 1.71, "HSE06-D3(BJ)": 1.57, "ωB97M-V": 1.57, "spread": "0.16 eV (9%)"}, "vibrations": "calculated", "log10_prefactor_per_second_at_250_C": 12.2, "notes_on_the_results": {"doubts": ["A stretch of its way has no located saddle, and a higher one may lie there."]}}, "log10_rate_of_the_fastest_reaction_per_site_per_second": {"r²SCAN+rVV10": [-18.6, -14.5, -11.5], "rev-vdW-DF2": [-17.8, -13.6, -10.9], "optB88-vdW": [-13.9, -10.6, -8.3], "HSE06-D3(BJ)": [-18.7, -14.3, -11.4], "ωB97M-V": [-19.5, -15.1, -12.5], "spread": [5.6, 4.5, 4.2]}}}, "inhibitor_on_the_clean_surfaces": {"Ru(0001)": {"cell": "1.01 nm², 64 atoms before the gas, 3×3 k-points and 540 eV", "whole_molecule": {"held_by": "1 bond between its O and the face's Ru", "shortest_distances_Å": {"its O to the face's Ru": 2.25}, "bader_charge_of_the_bound_molecule_e": 0.02, "binding_energy_eV": {"r²SCAN+rVV10": -1.01, "rev-vdW-DF2": -0.82, "optB88-vdW": -0.85, "spread": "0.19 eV (19%)"}, "vibrations": "calculated", "desorption": {"log10_prefactor_per_second_at_250_C": 16.4, "log10_rate_constant_per_second": {"r²SCAN+rVV10": [5.4, 7.5, 8.9], "rev-vdW-DF2": [7.6, 9.3, 10.5], "optB88-vdW": [7.2, 9.0, 10.2], "spread": [2.2, 1.8, 1.6]}}}, "fastest_reaction_by_r²SCAN+rVV10_at_250_C": {"equation": "EtOH → C₂H₅O* + H*, by C–H scission", "doubts": ["Some of these results are doubtful; see the notes after them."], "sort": "scission of one of its C–H bonds", "lengths_at_its_top_Å": {"C–H, parting": 1.52}, "bader_charge_of_the_gas's_atoms_at_its_end_e": -0.55, "barrier_eV": {"r²SCAN+rVV10": 0.56, "rev-vdW-DF2": 0.59, "optB88-vdW": 0.7, "spread": "0.14 eV (25%)"}, "top_eV": {"r²SCAN+rVV10": -0.45, "rev-vdW-DF2": -0.23, "optB88-vdW": -0.15, "spread": "0.30 eV (67%)"}, "vibrations": "calculated", "log10_prefactor_per_second_at_250_C": 12.0, "notes_on_the_results": {"doubts": ["By r²SCAN+rVV10 at 250 °C its H could return within a second, so its rate holds only if that H is carried off."]}}, "log10_rate_of_the_fastest_reaction_per_site_per_second": {"r²SCAN+rVV10": [5.5, 5.4, 5.0], "rev-vdW-DF2": [4.8, 4.2, 3.8], "optB88-vdW": [4.6, 4.0, 3.7], "spread": [0.9, 1.4, 1.3]}, "other_reactions": [{"equation": "EtOH → OEt* + H*, by O–H scission"}]}, "SiOCH": {"cell": "1.45 nm², 109 atoms before the gas, 1×1 k-points and 540 eV", "whole_molecule": {"held_by": "1 hydrogen bond between its O and the face's H and 1 hydrogen bond between its H and the face's O", "shortest_distances_Å": {"its O to the face's H": 1.7, "its H to the face's O": 2.17}, "bader_charge_of_the_bound_molecule_e": 0.03, "binding_energy_eV": {"r²SCAN+rVV10": -0.77, "rev-vdW-DF2": -0.73, "optB88-vdW": -0.86, "HSE06-D3(BJ)": -0.78, "ωB97M-V": -0.77, "spread": "0.13 eV (17%)"}, "vibrations": "calculated", "desorption": {"log10_prefactor_per_second_at_250_C": 16.5, "log10_rate_constant_per_second": {"r²SCAN+rVV10": [8.6, 10.2, 11.2], "rev-vdW-DF2": [9.2, 10.6, 11.5], "optB88-vdW": [7.6, 9.3, 10.4], "HSE06-D3(BJ)": [8.6, 10.1, 11.1], "ωB97M-V": [8.6, 10.2, 11.2], "spread": [1.6, 1.3, 1.1]}}}, "fastest_reaction_by_r²SCAN+rVV10_at_250_C": {"equation": "OH* + EtOH → OEt* + H₂O", "sort": "condensation of its O–H with the face's O–H group", "lengths_at_its_top_Å": {"O–H, parting": 1.13, "Si–O, parting": 1.86, "H–O, forming": 1.32, "Si–O, forming": 1.79}, "barrier_eV": {"r²SCAN+rVV10": 1.24, "rev-vdW-DF2": 1.22, "optB88-vdW": 1.27, "HSE06-D3(BJ)": 1.33, "ωB97M-V": 1.32, "spread": "0.11 eV (9%)"}, "top_eV": {"r²SCAN+rVV10": 0.47, "rev-vdW-DF2": 0.49, "optB88-vdW": 0.41, "HSE06-D3(BJ)": 0.55, "ωB97M-V": 0.55, "spread": "0.14 eV (30%)"}, "reaction_energy_with_the_by_product_in_the_gas_eV": {"r²SCAN+rVV10": -0.18, "rev-vdW-DF2": -0.18, "optB88-vdW": -0.26, "HSE06-D3(BJ)": -0.2, "ωB97M-V": -0.22, "spread": "0.08 eV (44%)"}, "desorption_barrier_of_the_by_product_eV": {"r²SCAN+rVV10": 0.34, "rev-vdW-DF2": 0.3, "optB88-vdW": 0.35, "HSE06-D3(BJ)": 0.31, "ωB97M-V": 0.31, "spread": "0.05 eV (15%)"}, "vibrations": "calculated and estimated", "log10_prefactor_per_second_at_250_C": 11.6}, "log10_rate_of_the_fastest_reaction_per_site_per_second": {"r²SCAN+rVV10": [-2.8, -4.2, -3.4], "rev-vdW-DF2": [-5.5, -4.4, -3.6], "optB88-vdW": [-3.4, -3.6, -2.9], "HSE06-D3(BJ)": [-3.0, -4.7, -4.0], "ωB97M-V": [-2.8, -4.5, -4.0], "spread": [2.7, 1.1, 1.1]}, "other_reactions": [{"equation": "EtOH → OEt* + H*, by O–H scission, opening one of the face's Si–O bonds", "notes_on_the_results": {"doubts": ["At 250 °C its product mostly falls back."]}}]}}, "inhibitor_layers": {"Ru(0001)": {"form": "a layer of C₂H₅O from EtOH, held by O–Ru bonds (EtOH → C₂H₅O* + ½ H₂)", "molecules_in_the_cell": 9, "molecules_per_nm2": 5.7, "height_Å": 4.6, "bonds_to_the_face": {"O–Ru": {"for_each_molecule": 2.6, "mean_Å": 2.17}}, "share_of_the_face_hidden_from_above": 0.93, "widest_opening_from_above_Å": 1.1, "widest_opening_with_one_missing_Å": 1.6, "energy_of_adding_the_first_eV": {"r²SCAN+rVV10": -1.15, "rev-vdW-DF2": -1.01, "optB88-vdW": -1.08, "spread": "0.14 eV (12%)"}, "loss_by_heat": {"equation": "C₂H₅O* → C₂H₄O + H*", "doubts": ["Some of these results are doubtful; see the notes after them."], "top_eV": {"r²SCAN+rVV10": 0.62, "rev-vdW-DF2": 0.59, "optB88-vdW": 0.67, "spread": "0.08 eV (13%)"}, "note": "In r²SCAN+rVV10 its top is crossed far faster than this, and the rate is set by the escape of what leaves.", "reaction_energy_with_the_by_product_adsorbed_eV": {"r²SCAN+rVV10": -0.02, "rev-vdW-DF2": -0.02, "optB88-vdW": 0.07, "spread": "0.09 eV"}, "reaction_energy_with_the_by_product_in_the_gas_eV": {"r²SCAN+rVV10": 1.34, "rev-vdW-DF2": 1.13, "optB88-vdW": 1.29, "spread": "0.21 eV (16%)"}, "vibrations": "calculated", "log10_rate_per_molecule_per_second": {"r²SCAN+rVV10": [3.2, 6.1, 8.0], "rev-vdW-DF2": [5.7, 8.0, 9.2], "optB88-vdW": [4.8, 7.2, 8.6], "spread": [2.5, 1.9, 1.2]}, "notes_on_the_results": {"doubts": ["The layer is crowded, in that its weakest molecule gains 0.6 eV less than a lone one in r²SCAN+rVV10. Any one molecule's loss can relieve that, so a fast loss may only thin the layer."]}}}, "SiOCH": {"doubts": ["Some of these results are doubtful; see the notes after them."], "height_Å": 2.4, "bonds_to_the_face": {"O–Si": {"for_each_molecule": 1.0, "mean_Å": 1.63}}, "hydrogen_bonds": {"the face's O–H to its O": {"for_each_molecule": 0.4, "mean_Å": 1.77}}, "share_of_the_face_hidden_from_above": 0.6, "widest_opening_from_above_Å": 4.0, "widest_opening_with_one_missing_Å": 4.1, "face's_protons_left_in_the_cell": {"O–H": 7}, "energy_of_adding_the_first_eV": {"r²SCAN+rVV10": -1.29, "rev-vdW-DF2": -1.25, "optB88-vdW": -1.39, "HSE06-D3(BJ)": -1.29, "ωB97M-V": -1.29, "spread": "0.14 eV (11%)"}, "notes_on_the_results": {"doubts": ["By r²SCAN+rVV10 this form wouldn't be taken up in 100 s at 100 Pa and then stay for a second, between 100 and 300 °C, so the layer may not form.", "Its first molecule's energy is -1.29 eV in r²SCAN+rVV10, where the separate calculation of its reactions on the clean face gave -0.85, at another site or in another pose or cell."]}}}, "precursor_on_a_full_layer": {"Ru(0001)": {"note": "These take the layer as given, though r²SCAN+rVV10 doesn't show it to stay at 150 or 250 or 350 °C.", "cell": "1.57 nm², with 172 atoms in the slab and its layer, 2×2 k-points and a cutoff of 540 eV", "not_searched": ["The clean face's reaction Ru(EtCp)₂ → Ru(EtCp)* + EtCp* wasn't searched here."], "whole_molecule": {"held_by": "no bond or hydrogen bond, going by distances", "shortest_distances_Å": {"its Ru to an inhibitor's H": 2.95}, "height_of_its_Ru_above_the_undisturbed_layer's_highest_heavy_atom_Å": 3.2, "bader_charge_of_the_bound_molecule_e": 0.02, "binding_energy_eV": {"r²SCAN+rVV10": -0.65, "rev-vdW-DF2": -0.55, "optB88-vdW": -0.86, "spread": "0.31 eV (48%)"}, "vibrations": "estimated", "desorption": {"log10_prefactor_per_second_at_250_C": 18.2, "log10_rate_constant_per_second": {"r²SCAN+rVV10": [11.8, 13.0, "at once"], "rev-vdW-DF2": ["at once", "at once", "at once"], "optB88-vdW": [9.3, 11.0, 12.2]}}}, "fastest_reaction_by_r²SCAN+rVV10_at_250_C": {"equation": "Ru(EtCp)₂ → C₁₄H₁₇Ru* + H*, by C–H scission", "doubts": ["Some of these results are doubtful; see the notes after them."], "sort": "scission of one of its C–H bonds", "lengths_at_its_top_Å": {"C–H, parting": 1.53}, "barrier_eV": {"r²SCAN+rVV10": 1.59, "rev-vdW-DF2": 1.65, "optB88-vdW": 1.74, "spread": "0.15 eV (9%)"}, "top_eV": {"r²SCAN+rVV10": 0.94, "rev-vdW-DF2": 1.09, "optB88-vdW": 0.88, "spread": "0.21 eV (22%)"}, "reaction_energy_eV": {"r²SCAN+rVV10": -0.08, "rev-vdW-DF2": 0.24, "optB88-vdW": 0.04, "spread": "0.32 eV"}, "vibrations": "estimated", "log10_prefactor_per_second_at_250_C": 12.7, "notes_on_the_results": {"doubts": ["By r²SCAN+rVV10 at 250 °C its H could return within a second, so its rate holds only if that H is carried off.", "The search moved inhibitors by up to 2.7 Å across the face, and the energies include that. No barrier to those moves was calculated, so the layer may block more than this shows."]}}, "log10_rate_of_the_fastest_reaction_per_site_per_second": {"r²SCAN+rVV10": [-11.4, -9.6, -8.3], "rev-vdW-DF2": [-13.3, -11.1, -9.6], "optB88-vdW": [-10.8, -9.1, -7.8], "spread": [2.5, 2.0, 1.8]}}, "SiOCH": "It wasn't calculated, since this layer isn't shown to stay at any of these temperatures, by any of the methods."}, "precursor_on_a_layer_with_one_molecule_missing": {"Ru(0001)": {"note": "These take the layer as given, though r²SCAN+rVV10 doesn't show it to stay at 150 or 250 or 350 °C.", "cell": "1.57 nm², with 164 atoms in the slab and its layer, 2×2 k-points and a cutoff of 540 eV", "not_searched": ["The clean face's reaction Ru(EtCp)₂ → Ru(EtCp)* + EtCp* wasn't searched here."], "whole_molecule": {"held_by": "no bond or hydrogen bond, going by distances", "shortest_distances_Å": {"its H to an inhibitor's H": 2.19}, "height_of_its_Ru_above_the_undisturbed_layer's_highest_heavy_atom_Å": 3.4, "bader_charge_of_the_bound_molecule_e": 0.01, "binding_energy_eV": {"r²SCAN+rVV10": -0.71, "rev-vdW-DF2": -0.61, "optB88-vdW": -0.88, "spread": "0.27 eV (38%)"}, "vibrations": "estimated", "desorption": {"log10_prefactor_per_second_at_250_C": 18.2, "log10_rate_constant_per_second": {"r²SCAN+rVV10": [11.1, 12.5, "at once"], "rev-vdW-DF2": [12.4, "at once", "at once"], "optB88-vdW": [9.1, 10.9, 12.1], "spread": [3.3, null, null]}}}, "fastest_reaction_by_r²SCAN+rVV10_at_250_C": {"equation": "Ru(EtCp)₂ → C₁₄H₁₇Ru* + H*, by C–H scission", "doubts": ["Some of these results are doubtful; see the notes after them."], "sort": "scission of one of its C–H bonds", "lengths_at_its_top_Å": {"C–H, parting": 1.52}, "barrier_eV": {"r²SCAN+rVV10": 0.86, "rev-vdW-DF2": 1.2, "optB88-vdW": 1.22, "spread": "0.36 eV (42%)"}, "top_eV": {"r²SCAN+rVV10": 0.15, "rev-vdW-DF2": 0.6, "optB88-vdW": 0.35, "spread": "0.45 eV (300%)"}, "reaction_energy_eV": {"r²SCAN+rVV10": -0.28, "rev-vdW-DF2": 0.2, "optB88-vdW": -0.06, "spread": "0.48 eV (171%)"}, "vibrations": "estimated", "log10_prefactor_per_second_at_250_C": 12.3, "notes_on_the_results": {"doubts": ["By r²SCAN+rVV10 at 250 °C its H could return within a second, so its rate holds only if that H is carried off.", "Its saddle wasn't followed down to the reactants and the products.", "The search moved inhibitors by up to 1.6 Å across the face, and the energies include that. No barrier to those moves was calculated, so the layer may block more than this shows."]}}, "log10_rate_of_the_fastest_reaction_per_site_per_second": {"r²SCAN+rVV10": [-2.5, -2.4, -2.3], "rev-vdW-DF2": [-7.8, -6.7, -6.0], "optB88-vdW": [-4.9, -4.3, -3.9], "spread": [5.3, 4.3, 3.7]}}, "SiOCH": "It wasn't calculated, since this layer isn't shown to stay at any of these temperatures, by any of the methods."}, "comparison": {"about": "These are calculated steps on ideal slabs, and no forecast of whether or where a film grows, even where the methods agree. A rule that we built on such steps called 22 of 50 published cases of selective deposition rightly (44%), where always saying “no selectivity” gets 25. What follows comes from the same states as the rates above. The precursor's uptake is how often an empty site gains it for at least a second. Where the bound molecule stays that long, every collision is assumed to count, less any that a calculated saddle before that state turns back. Otherwise it's the collisions times the chance of its likeliest reaction that leaves its central atom there. It has a range where a product can fall back or carry that atom off, or where the whole molecule, if it ignored its neighbours, would fill most sites but leaves within a second, as the further step that uses that state up takes a second or no time. Where r²SCAN+rVV10 has a by-product leave within that second, its calculated exit is the further step, and gives no range. By our own criterion the inhibitor stays where a lone molecule takes the layer's form within 100 s at 100 Pa, and then can't return to the gas within a second. A form that loses an H to a metal, or an acidic one to a bare metallic nitride's N or a metal's adsorbed O (whose hop to the metal is assumed), stays instead unless it's over 0.2 eV uphill in free energy, with that H adsorbed or gone as H₂ at 0.1 Pa, and always where we lack the H's energy. The layer is then taken to be complete, unless heat removes one of its molecules, or takes one over the top of a scission on a metal (other than a β hydrogen's), within a second, which may only thin it, and the precursor then has no rate. Nor has it where a form that wouldn't last crosses such a top, or loses one of two fragments other than H, sooner than it returns to the gas. Otherwise, where no form stays the surface is taken to be clean, though a few molecules may still break there, and where only another form does, whose layer wasn't calculated, the precursor has no rate. A layer is full by our own cut-off on what a further molecule gains, and a missing molecule's site is as it was before the inhibitor came. Further bonds, cross-links and reactions of a molecule's leftover ligands are left out, and only a few sorts of loss were searched. A form that has given off a by-product is assumed not to return, though on a hydroxylated oxide it might, by taking a neighbouring OH's proton.", "the_inhibitor's_fate": {"Ru(0001)": {"r²SCAN+rVV10": ["thins or decomposes", "thins or decomposes", "thins or decomposes"], "rev-vdW-DF2": ["thins or decomposes", "thins or decomposes", "thins or decomposes"], "optB88-vdW": ["thins or decomposes", "thins or decomposes", "thins or decomposes"]}, "SiOCH": {"r²SCAN+rVV10": ["has no known fate (its layer's energies and a lone molecule's disagree)", "has no known fate (its layer's energies and a lone molecule's disagree)", "doesn't stay"], "rev-vdW-DF2": ["doesn't stay by the paths that were found", "has no known fate (its layer's energies and a lone molecule's disagree)", "doesn't stay"], "optB88-vdW": ["has no known fate (its layer's energies and a lone molecule's disagree)", "has no known fate (its layer's energies and a lone molecule's disagree)", "doesn't stay"], "HSE06-D3(BJ)": ["has no known fate (its layer's energies and a lone molecule's disagree)", "has no known fate (its layer's energies and a lone molecule's disagree)", "doesn't stay"], "ωB97M-V": ["has no known fate (its layer's energies and a lone molecule's disagree)", "has no known fate (its layer's energies and a lone molecule's disagree)", "doesn't stay"]}}, "log10_of_the_precursor's_uptake_on_Ru(0001)_over_that_on_SiOCH": {"without the inhibitor": {"r²SCAN+rVV10": ["18.8 to 22.8", 18.6, 15.6], "rev-vdW-DF2": ["19.1 to 22.0", 17.8, 15.0], "optB88-vdW": ["14.4 to 18.1", 14.7, 12.4], "spread": [4.7, 3.9, 3.2]}}, "at_250_C": {"the inhibitor": "By r²SCAN+rVV10, on Ru(0001) the inhibitor thins or decomposes, and on SiOCH it has no known fate (its layer's energies and a lone molecule's disagree). On Ru(0001) the layer's form lasts only if the H that it loses is carried off. On Ru(0001) heat removes a better-held molecule of the layer in about 10^-6 s (C₂H₅O* → C₂H₄O + H*, +1.3 eV). What that leaves can differ from the calculated gap. On SiOCH the inhibitor would react in about 10^4.2 s, so a longer dose or a slightly lower barrier would leave some of it. ", "without the inhibitor": "By r²SCAN+rVV10, on Ru(0001) the precursor binds by 3.2 eV and stays, and is assumed to be taken up at every collision, which is an upper limit, as any barrier on its way in is left out. On Ru(0001) its bound state already has a bond far longer than in the gas, and so is partly reacted. On SiOCH the precursor is taken up by reacting (O–H* + Ru(EtCp)₂ → O–Ru(EtCp)* + EtCpH), at under 10^-10 s⁻¹. On SiOCH part of that reaction's way has no calculated top, so the rate may be too high. Its calculated uptake is at least tenfold faster on Ru(0001) by all 3 methods."}}, "run_times": {"about": "Measured hours of all the calculations that this pair draws on, most of which other records share. A card is a GPU.", "programs": ["dft", "dft", "PET-MAD-S 1.6.0", "simple-dftd3 1.7"], "r²SCAN+rVV10": {"core_hours": 2088.68, "card_hours": 0.59}, "rev-vdW-DF2": {"core_hours": 264.24}, "optB88-vdW": {"core_hours": 256.11}, "HSE06-D3(BJ)": {"core_hours": 0.23, "card_hours": 0.09}, "ωB97M-V": {"core_hours": 0.48, "card_hours": 0.19}, "searches, and other runs": {"core_hours": 689.56, "card_hours": 0.26}}}